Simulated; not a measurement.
{"formula": "Y2MgF8", "space_group": "C2/m", "property": "Seebeck coefficient against doping and temperature", "of": {"carriers": "electrons"}, "method": {"name": "Boltzmann equation at a constant relaxation time, on HSE06's bands with spin–orbit coupling, as our own script fitted them to its levels and r²SCAN's", "program": "The DFT code and BoltzTraP2 26.3.1", "known_error": "In our only tests with gaps over 1 eV in r²SCAN, on three oxides and TiCoSb, whose gaps reach 2.2 eV, it fell short of all 14 measured coefficients, typically by a third."}, "notes": ["BoltzTraP2 interpolated the bands from 227 k-points that symmetry leaves distinct, and misses further points near the edges by about 1 meV.", "Each mass is that of one parabolic band with as many electrons and the same conductivity or Seebeck coefficient.", "The values without an axis are for grains of all orientations side by side. In so low a symmetry the axes are the conductivity's principal ones, which are found anew at each doping and temperature.", "While one sign of carrier conducts, the coefficient depends on how the relaxation time changes with energy, and not on its length. The second set of values has scattering in proportion to the density of states, which in doped crystals missed measurements by more, nearly always falling short, and sometimes had the wrong sign.", "Doping only moves the Fermi level in the static crystal's bands, which is crude at 10²¹ per cm³. Phonon drag and polarons are left out, and whether the crystal can be so doped or so heated isn't calculated.", "The remaining notes are on the crystal's structure and ground state.", "The gap of a halide in r²SCAN is typically 25 to 35% too narrow, by our tests."], "caution": "Some of these results are doubtful; see the notes after them.", "structure": {"cell": {"a": 9.401, "b": 7.015, "c": 4.549, "beta": 108.85}, "sites": [["Y", "4i", 0.3238, 0, 0.6205], ["Mg", "2a", 0, 0, 0], ["F", "4i", 0.1328, 0, 0.7631], ["F", "4i", 0.4191, 0, 0.2003], ["F", "8j", 0.1432, 0.1909, 0.2663]], "relaxed_in": "r²SCAN", "starting_structure": "a calculated one from the Alexandria database"}, "values": {"net_doping_per_cm3": [1e+18, 1e+19, 1e+20, 1e+21], "seebeck_coefficient_microvolt_per_K": {"300 K": [-429, -239, -79, -34], "600 K": [-520, -324, -142, -68], "900 K": [-601, -404, -220, -108]}, "seebeck_coefficient_with_scattering_by_density_of_states_microvolt_per_K": {"300 K": [-379, -196, -62, 128], "600 K": [-475, -280, -96, 84], "900 K": [-538, -341, -150, 27]}, "seebeck_coefficient_by_axis_microvolt_per_K": {"best conducting": {"300 K": [-428, -238, -84, -47], "600 K": [-529, -333, -156, -86], "900 K": [-617, -421, -238, -124]}, "second": {"300 K": [-428, -238, -85, -12], "600 K": [-524, -328, -146, -43], "900 K": [-598, -401, -214, -85]}, "third": {"300 K": [-431, -240, -64, -39], "600 K": [-505, -307, -116, -62], "900 K": [-578, -381, -195, -104]}}, "conductivity_over_relaxation_time_1e18_per_ohm_m_s": {"300 K": [0.048, 0.48, 5.4, 15], "600 K": [0.046, 0.46, 4.3, 15], "900 K": [0.031, 0.3, 2.7, 12]}, "conductivity_over_relaxation_time_by_axis_1e18_per_ohm_m_s": {"best conducting": {"300 K": [0.054, 0.54, 6.1, 25], "600 K": [0.053, 0.53, 5.1, 22], "900 K": [0.037, 0.37, 3.4, 18]}, "second": {"300 K": [0.046, 0.46, 5.3, 17], "600 K": [0.045, 0.45, 4.3, 14], "900 K": [0.03, 0.3, 2.6, 12]}, "third": {"300 K": [0.044, 0.44, 4.8, 5.4], "600 K": [0.04, 0.4, 3.4, 7.4], "900 K": [0.024, 0.24, 2.0, 7.4]}}, "fermi_level_above_the_conduction_band_bottom_eV": {"300 K": [-0.06, 0.0, 0.13, 0.34], "600 K": [-0.18, -0.06, 0.1, 0.3], "900 K": [-0.35, -0.17, 0.02, 0.24]}, "conductivity_mass_in_electron_masses": {"300 K": [0.59, 0.59, 0.52, 1.8], "600 K": [0.61, 0.61, 0.66, 1.9], "900 K": [0.92, 0.93, 1.1, 2.3]}, "seebeck_mass_in_electron_masses": {"300 K": [0.61, 0.62, 0.59, 1.1], "600 K": [0.62, 0.62, 0.61, 1.2], "900 K": [0.76, 0.77, 0.81, 1.3]}, "highest_power_factor_over_relaxation_time_1e10_W_per_m_K2_s": {"300 K": 3.9, "600 K": 8.7, "900 K": 14}, "doping_at_that_power_factor_per_cm3": {"300 K": 5e+19, "600 K": 8e+19, "900 K": 1e+21}, "seebeck_coefficient_at_that_power_factor_microvolt_per_K": {"300 K": -120, "600 K": -161, "900 K": -108}, "gap_of_these_bands_eV": 9.57}, "ground_state": {"method": "r²SCAN", "program": "dft", "energy_above_hull_meV_per_atom": 41, "magnetic_order": "none"}, "notes_on_the_results": {"notes": ["The bands are r²SCAN's, corrected by a fit to HSE06's own levels at 48 k-points. Near the edges the fit misses a point that is left out of it by about 6 meV, on average.", "The bands have a gap of 9.57 eV, against a gap of 8.19 eV in r²SCAN with spin–orbit coupling.", "Within 0.3 eV of their bottom, the conduction bands have minima at Γ (one valley).", "The highest power factor is sought among the dopings of 10¹⁷ to 10²¹ per cm³ that give the coefficient the carriers' own sign, and leave the Fermi level within 0.5 eV of the gap. At 900 K it is still rising at one of those limits.", "The remaining notes are on the crystal's structure and ground state.", "Learned potentials relaxed some other structures of this formula and put them higher, and DFT didn't calculate them, so one may still be lower."]}, "run_times": {"this_property": ["r²SCAN+SOC single point with band energies, 6 runs (11 atoms, 75 k-points): from 7 s (bands at 40 k-points) to 23 s (bands at 105 k-points) on 16 vCPUs (AMD EPYC), summing to 67 s.", "Gaussian-process model of a hybrid's correction to the bands, 3 runs: 1 to 2 s each on 4 vCPUs (AMD EPYC), summing to 5 s.", "HSE06+SOC single point with band energies, 2 runs (11 atoms, 36 k-points, light settings): 46 s (bands at 15 k-points) and 48 s (bands at 19 k-points) on 16 vCPUs (AMD EPYC).", "BoltzTraP2, band interpolation and Boltzmann transport (11 atoms, 13 bands, 227 irreducible k-points): 10 s on 4 vCPUs (AMD EPYC).", "BoltzTraP2, band interpolation and search for valleys (11 atoms, 13 bands, 227 irreducible k-points): 4 s on 4 vCPUs (AMD EPYC).", "Together these used 44 vCPU-minutes."]}}